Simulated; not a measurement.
{"formula": "TiCoCuIn", "space_group": "F-43m", "property": "relaxed structure and formation energy", "method": {"name": "r²SCAN", "program": "dft", "known_error": "On magnetic metals in our tests, it missed measured formation enthalpies by 0.08 eV per atom and volumes by 2% on average. Its competing phases and elements may have used any of our builds. Put on one zero, their energies agreed within 0.13 meV per atom in nine of ten, but about one magnetic run in fifty ended in another state."}, "notes": ["A learned potential took the relaxation's first steps, and DFT finished it. No distortion of lower symmetry was looked for, except any that an order of spins or orbitals brings, so the crystal may be unstable against one.", "The hull is built from a list of measured and predicted phases of these elements, in the same method. Most of those were relaxed by a learned potential and then loosely by DFT, which in a few left the potential's cell as it was.", "In our tests the cohesive energies of 22 transition metals missed by 0.4 eV per atom on average, and a compound carries its elements' errors in proportion.", "The states at the Fermi level are averaged over about 0.1 eV.", "Our list of phases has no other structure of this formula, so none was compared.", "r²SCAN puts the magnetic metals Cr, Fe and Co too low in energy beside many of their compounds, so one that has been made can seem unstable, most of all where that element is among its competing phases. In our tests, the formation energies of CoSb, Co₂P, Zr₂Co, HfCo₂, FeGe, FeSi and Cr₃Si lay about 0.1 to 0.2 eV per atom above measured ones, but those of Pt's alloys with Cr or Fe (CrPt₃, FePt, FePt₃ and Fe₃Pt) lay about as far below.", "r²SCAN can give a metal moments that are too large, or that the real one lacks, and can choose the wrong order."], "caution": "Some of these results are doubtful; see the notes after them.", "values": {"formation_energy_eV_per_atom": -0.176, "energy_above_hull_meV_per_atom": 62, "cohesive_energy_eV_per_atom": 4.1, "band_gap_eV": 0.0, "states_at_fermi_level_per_eV_per_atom": 0.44, "unenhanced_sommerfeld_coefficient_mJ_per_K2_per_mol_of_atoms": 1.04, "density_g_per_cm3": 8.11, "volume_Å3_per_atom": 14.59, "magnetic_order": "antiferromagnetic", "kind_of_order_is_decided_in_this_method": true, "net_moment_μB_per_formula_unit": 0.0, "dimensions_of_bonding": 3, "is_polar": false, "nearest_neighbours_Å": {"Co–In": 2.67, "Ti–Co": 2.67, "Ti–Cu": 2.67}, "neighbours": {"Ti": "4 Co at 2.67 Å, 4 Cu at 2.67 Å and 6 In at 3.08 Å", "Co": "4 In at 2.67 Å, 4 Ti at 2.67 Å and 6 Cu at 3.08 Å", "Cu": "4 Ti at 2.67 Å, 4 In at 2.67 Å and 6 Co at 3.08 Å", "In": "4 Co at 2.67 Å, 4 Cu at 2.67 Å and 6 Ti at 3.08 Å"}, "lowest_mixture_of_other_formulas": [{"formula": "Ti3Co4In", "space_group": "R-3m", "share_of_atoms": 0.5, "formation_energy_eV_per_atom": -0.358, "structure_is_by_analogy": true}, {"formula": "Ti2In5", "space_group": "P4/mbm", "share_of_atoms": 0.219, "formation_energy_eV_per_atom": -0.251, "structure_is_from": "the Materials Project"}, {"formula": "Cu", "share_of_atoms": 0.177}, {"formula": "Cu7In3", "space_group": "P-1", "share_of_atoms": 0.104, "formation_energy_eV_per_atom": -0.038, "structure_is_from": "the Materials Project"}], "energy_above_that_mixture_meV_per_atom": 62}, "structure": {"cell": {"a": 6.157}, "sites": [["Ti", "4a", 0, 0, 0], ["Co", "4c", 0.25, 0.25, 0.25], ["Cu", "4d", 0.75, 0.75, 0.75], ["In", "4b", 0.5, 0.5, 0.5]], "relaxed_in": "r²SCAN", "before_relaxation": {"source": "a calculated one from the Open Quantum Materials Database", "space_group": "F-43m", "cell": {"a": 6.145}, "sites": [["Ti", "4a", 0, 0, 0], ["Co", "4c", 0.25, 0.25, 0.25], ["Cu", "4d", 0.75, 0.75, 0.75], ["In", "4b", 0.5, 0.5, 0.5]]}}, "notes_on_the_results": {"notes": ["The formation energy is relative to ω-Ti (lower in r²SCAN than its usual form), ferromagnetic fcc Co (lower in r²SCAN than its usual form), fcc Cu and tetragonal In.", "In its magnetic order, a distortion shifts atoms by up to 0.01 Å, which is averaged out in the structure that is given."]}, "run_times": {"relaxation_and_ground_state": ["The learned potential PET-OMat, first guess at the structure, which DFT may not use (4 atoms): 7 s on 4 vCPUs (Intel Xeon).", "r²SCAN single point, 7 runs: from 6 s (4 atoms, 6×6×6 k-mesh, spin-polarised) to 30 s (8 atoms, 512 k-points, spin-polarised, light settings) on 4 vCPUs (AMD EPYC), summing to 1.9 min.", "r²SCAN single point, 2 runs (spin-polarised): 12 s (8 atoms, 864 k-points) and 17 s (16 atoms, 256 k-points, light settings) on 16 vCPUs (AMD EPYC).", "r²SCAN relaxation (4 atoms, 9×9×9 k-mesh, spin-polarised, 4 steps): 14 s on 4 vCPUs (AMD EPYC).", "r²SCAN relaxation, 2 runs (spin-polarised, 4 steps): 11 s (8 atoms, 392 k-points) and 12 s (4 atoms, 15×15×15 k-mesh) on 16 vCPUs (AMD EPYC).", "r²SCAN single point with band energies (8 atoms, 864 k-points, bands at 213 k-points, spin-polarised): 28 s on 16 vCPUs (AMD EPYC).", "Together these used 30 vCPU-minutes."]}}